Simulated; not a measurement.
{"material": "TaPt2", "space_group": "Cmcm (63)", "method": "Plane-wave PAW DFT in our DFT code, on a perfect, fully ordered crystal, which may really be disordered, or stable only at another pressure or temperature. The main method, r²SCAN, relaxed it at 0 K within its space group, and searched its primitive cell for a lower electronic or magnetic state. Its Fermi surface is in r²SCAN, PBEsol, LAK (the meta-GGA of Lebeda, Aschebrock and Kümmel), HSE06 and r²SCAN with spin–orbit coupling, all from that structure and any moments, with no further search. Spin–orbit coupling is left out unless it's named. The interpolated bands were cut into sheets at a row of energies, for a thermal mean at 295 K, and Chambers's formula was summed over the electrons' semiclassical orbits on them, without magnetic breakdown. Except in any section on phonons, the scattering isn't calculated. Every state is assumed to have either the same mean free path λ or the same relaxation time, whose size then cancels from the weak-field Hall coefficient.", "definitions": "The Hall tensor R is that of E = (R B) × J, and is negative for electrons. Its mean is a third of its trace. The Hall density is 1/|eR|, from that mean, and counts the carriers only for a single round pocket. ρλ is the resistivity times an equal path, and its mean is that of the mean conductivity. The Hall mobility is the size of the mean R over the mean resistivity, so in an anisotropic metal it mixes directions. It's left out where the anisotropy is extreme, or puts it above the mobility for every choice of axes. The ballistic conductance is per area of the named plane. x lies along a, y in the plane of a and b, and z at right angles to both.", "tests": "Our tests, as shares of a Hall tensor's largest component (or of 0.5e-10 m³/C, if that is more), for assumed scattering: in the main method, finer meshes and sheets moved about 4,000 metals' tensors at 0 K by a median 0.3%, about one in 100 by over 10%, and the worst by 56%. Our own sum over the triangles stands in for the orbits where the usual sheets failed, where ρλ differs over tenfold between directions, or where the tensors at 0 and 295 K lie very far apart. In PBEsol, VASP with BoltzTraP2 repeated 131 cells of up to 8 atoms within a median 2.5% for equal paths and 5% for equal times, though a tenth were over about 20% off, and the worst 73%. The finer settings moved the mean transverse magnetoresistance at 100 T nm by a median 0.3% of itself and up to 20%, where it's over 0.001%. HSE06's k-mesh is twice as coarse as the others', and neither it nor the phonons' meshes were tested.", "lab_check": "Our Hall coefficients missed their lab check, which was fixed beforehand for equal paths. In 15 nonmagnetic compounds at room temperature, two of them silicides and none an aluminide, the main method's differed from the measured ones by a median 59%, with one sign wrong, and 5 of 14 elements' signs were wrong too. For equal times the compounds' differed by 57%, with no sign wrong. With the phonons' own scattering they differed by 39%, with no sign wrong, in the 14 that gave a value. Most of the measurements are of films or were read off figures, and three doubtful ones were left out. Other studies of three of our worst misses, which we looked for only afterwards, differ from those used by up to tenfold and lie nearer to ours, so these figures may overstate our errors up to twofold.", "series": ["The Pt–Ta system: Hall coefficients"], "doubts": ["Some of these results are doubtful; see the notes after them."], "with_the_phonons'_scattering": {"method": "The linearised Boltzmann equation was solved at 295 K, at each functional's own 0 K lattice and without spin–orbit coupling, with harmonic phonons and their couplings from density-functional perturbation theory. It leaves out thermal expansion, anharmonicity, defects and all other scattering. The mean free path is ρλ over the resistivity, averaged over three axes.", "by_method": {"r²SCAN": {"Hall_coefficient_1e-10_m3_C": {"field along a": 3.0, "field along b": 2.6, "field along c": 3.77, "mean": 3.12}, "resistivity_uohm_cm": {"along a": 27.1, "along b": 22.1, "along c": 19.7, "mean": 22.6}, "mean_free_path_nm": 7.0, "Hall_mobility_cm2_V_s": 14.0, "cell_lengths_A": [8.436, 4.811, 4.77]}}, "the_resistivity's_lab_check": "This method missed its lab check. At room temperature the main method differed from the measured phonon-limited resistivities of 10 compounds by a factor of 1.6 on average (7 too low). Studies of one compound can differ by 70%. It differed from 16 less certain values, most of which include defects' resistance, by a factor of 1.9 on average (15 too low)."}, "Hall_coefficient_at_295_K_for_assumed_scattering_1e-10_m3_C": {"r²SCAN": {"equal_mean_free_paths": {"field along a": 2.48, "field along b": 0.136, "field along c": 1.17, "mean": 1.26}, "equal_relaxation_times": {"field along a": 2.74, "field along b": 1.35, "field along c": 2.79, "mean": 2.29}}, "PBEsol": {"equal_mean_free_paths": {"field along a": 2.47, "field along b": 0.14, "field along c": 1.07, "mean": 1.23}, "equal_relaxation_times": {"field along a": 2.99, "field along b": 1.61, "field along c": 2.99, "mean": 2.53}}, "LAK": {"equal_mean_free_paths": {"field along a": 2.56, "field along b": 0.164, "field along c": 0.962, "mean": 1.23}, "equal_relaxation_times": {"field along a": 2.64, "field along b": 0.835, "field along c": 2.2, "mean": 1.89}}, "HSE06": {"equal_mean_free_paths": {"field along a": 2.46, "field along b": 0.253, "field along c": 1.56, "mean": 1.42}, "equal_relaxation_times": {"field along a": 2.52, "field along b": 1.09, "field along c": 2.42, "mean": 2.01}}, "r²SCAN with spin–orbit coupling": {"equal_mean_free_paths": {"field along a": 2.83, "field along b": -0.482, "field along c": 1.18, "mean": 1.18}, "equal_relaxation_times": {"field along a": 3.39, "field along b": 1.16, "field along c": 2.85, "mean": 2.47}}}, "its_mean_for_equal_paths": {"sign": "All 5 methods with a value have it positive, though they share that assumption.", "range_across_methods_1e-10_m3_C": 0.24, "as_percent_of_their_mean_size": 19.0}, "from_that_mean": {"r²SCAN": {"sign": "as of holes", "Hall_density_1e22_per_cm3": 4.95, "Hall_density_per_atom": 0.798, "Hall_mobility_for_each_nm_of_path_cm2_V_s": 0.798}, "PBEsol": {"sign": "as of holes", "Hall_density_1e22_per_cm3": 5.08, "Hall_density_per_atom": 0.82, "Hall_mobility_for_each_nm_of_path_cm2_V_s": 0.784}, "LAK": {"sign": "as of holes", "Hall_density_1e22_per_cm3": 5.08, "Hall_density_per_atom": 0.82, "Hall_mobility_for_each_nm_of_path_cm2_V_s": 0.763}, "HSE06": {"sign": "as of holes", "Hall_density_1e22_per_cm3": 4.39, "Hall_density_per_atom": 0.707, "Hall_mobility_for_each_nm_of_path_cm2_V_s": 0.854}, "r²SCAN with spin–orbit coupling": {"sign": "as of holes", "Hall_density_1e22_per_cm3": 5.31, "Hall_density_per_atom": 0.856, "Hall_mobility_for_each_nm_of_path_cm2_V_s": 0.704}}, "by_band_in_r²SCAN_for_equal_paths": {"about": "The bands near the Fermi level, upwards in energy, but for those with next to no part. Two that a screw axis sticks together on a face of the zone count as one.", "bands": [{"percent_of_the_conductivity": 100.0, "part_of_the_mean_Hall_coefficient_1e-10_m3_C": 1.26}]}, "magnetoresistance": {"about": "The rise of the resistivity in a field, in % and to no finer than 0.001, for equal paths. It depends only on the field times the path. A mean is over fields and currents along x, y and z. These values have no lab check.", "transverse_mean": {"r²SCAN": {"100 T nm": 0.52, "1000 T nm": 25.0}, "PBEsol": {"100 T nm": 0.52, "1000 T nm": 25.0}, "LAK": {"100 T nm": 0.51, "1000 T nm": 25.0}, "HSE06": {"100 T nm": 0.57, "1000 T nm": 25.0}, "r²SCAN with spin–orbit coupling": {"100 T nm": 0.95, "1000 T nm": 30.0}}, "longitudinal_mean": {"r²SCAN": {"100 T nm": 0.27, "1000 T nm": 9.0}, "PBEsol": {"100 T nm": 0.27, "1000 T nm": 8.9}, "LAK": {"100 T nm": 0.26, "1000 T nm": 8.5}, "HSE06": {"100 T nm": 0.32, "1000 T nm": 9.7}, "r²SCAN with spin–orbit coupling": {"100 T nm": 0.27, "1000 T nm": 7.2}}, "in_r²SCAN_at_100_T_nm": {"field along x": {"current along x": 0.27, "current along y": 0.67, "current along z": 0.25}, "field along y": {"current along x": 0.6, "current along y": 0.38, "current along z": 0.29}, "field along z": {"current along x": 0.55, "current along y": 0.74, "current along z": 0.17}}}, "Fermi_surface": {"r²SCAN": {"rho_lambda_1e-16_ohm_m2": {"along a": 18.8, "along b": 15.8, "along c": 13.7, "mean": 15.8}, "mean_speed_1e5_m_s": 6.13, "ballistic_conductance_1e15_S_m2": {"(001)": 0.535, "(100)": 0.415, "(010)": 0.484, "(110)": 0.48, "(101)": 0.516, "(011)": 0.476, "(111)": 0.475}}, "PBEsol": {"rho_lambda_1e-16_ohm_m2": {"along a": 18.5, "along b": 15.7, "along c": 13.6, "mean": 15.7}, "mean_speed_1e5_m_s": 5.69, "ballistic_conductance_1e15_S_m2": {"(001)": 0.537, "(100)": 0.42, "(010)": 0.488, "(110)": 0.484, "(101)": 0.52, "(011)": 0.481, "(111)": 0.48}}, "LAK": {"rho_lambda_1e-16_ohm_m2": {"along a": 19.9, "along b": 16.0, "along c": 13.6, "mean": 16.1}, "mean_speed_1e5_m_s": 6.3, "ballistic_conductance_1e15_S_m2": {"(001)": 0.535, "(100)": 0.397, "(010)": 0.475, "(110)": 0.472, "(101)": 0.511, "(011)": 0.471, "(111)": 0.468}}, "HSE06": {"rho_lambda_1e-16_ohm_m2": {"along a": 21.5, "along b": 16.4, "along c": 13.8, "mean": 16.7}, "mean_speed_1e5_m_s": 7.12, "ballistic_conductance_1e15_S_m2": {"(001)": 0.526, "(100)": 0.374, "(010)": 0.47, "(110)": 0.458, "(101)": 0.497, "(011)": 0.458, "(111)": 0.452}}, "r²SCAN with spin–orbit coupling": {"rho_lambda_1e-16_ohm_m2": {"along a": 21.0, "along b": 16.1, "along c": 14.3, "mean": 16.7}, "mean_speed_1e5_m_s": 5.73, "ballistic_conductance_1e15_S_m2": {"(001)": 0.511, "(100)": 0.378, "(010)": 0.47, "(110)": 0.461, "(101)": 0.488, "(011)": 0.455, "(111)": 0.452}}}, "at_0_K": {"Hall_coefficient_1e-10_m3_C": {"r²SCAN": {"equal_mean_free_paths": {"field along a": 2.7, "field along b": 0.291, "field along c": 0.993, "mean": 1.33}, "equal_relaxation_times": {"field along a": 2.79, "field along b": 1.4, "field along c": 2.77, "mean": 2.32}}}, "largest_change_of_a_component_with_finer_meshes_and_sheets_in_r²SCAN": {"equal_mean_free_paths": {"1e-10_m3_C": 0.002, "percent_of_the_largest_component": 0.1}, "equal_relaxation_times": {"1e-10_m3_C": 0.006, "percent_of_the_largest_component": 0.2}}}, "copper_calculated_likewise": {"Hall_coefficient_at_295_K_1e-10_m3_C": {"with_the_phonons'_scattering": {"r²SCAN": -0.399, "PBEsol": -0.389, "RPBE": -0.477}, "equal_mean_free_paths": {"r²SCAN": -0.357, "PBEsol": -0.358, "LAK": -0.35, "HSE06": -0.375}, "equal_relaxation_times": {"r²SCAN": -0.452, "PBEsol": -0.453, "LAK": -0.444, "HSE06": -0.472}}, "transverse_magnetoresistance_at_100_T_nm_percent": {"r²SCAN": 0.027, "PBEsol": 0.027, "LAK": 0.027, "HSE06": 0.028}}, "structure_in_r²SCAN": {"conventional_cell": {"lengths_A": [8.4355, 4.8107, 4.7697], "angles_deg": [90.0, 90.0, 90.0]}, "primitive_vectors_A": [[4.2178, -2.4053, 0.0], [4.2178, 2.4053, 0.0], [0.0, 0.0, 4.7697]], "fractional_sites": [["Ta", 0.7678, 0.2322, 0.25], ["Ta", 0.2322, 0.7678, 0.75], ["Pt", 0.4412, 0.883, 0.25], ["Pt", 0.5588, 0.117, 0.75], ["Pt", 0.117, 0.5588, 0.25], ["Pt", 0.883, 0.4412, 0.75]]}, "notes_on_the_results": {"doubts": ["In HSE06 the program warned of a possible lower state, with a gap or unpaired spins, though true metals can get that warning too. None was searched for."]}, "run_times": ["r²SCAN relaxation of the crystal, with a search for lower electronic states, in our DFT code (6 atoms): 243 s on 32 vCPUs (Intel Xeon).", "r²SCAN Fermi sheets at 295 K, with their orbits in a magnetic field, in our DFT code (6 atoms): 75 s on 16 vCPUs (AMD EPYC).", "r²SCAN Fermi sheets at 0 K, with their orbits in a magnetic field, in our DFT code, 2 runs (6 atoms): 26 to 50 s each on 16 vCPUs (AMD EPYC).", "PBEsol Fermi sheets at 295 K, with their orbits in a magnetic field, in our DFT code (6 atoms): 57 s on 16 vCPUs (Intel Xeon).", "LAK Fermi sheets at 295 K, with their orbits in a magnetic field, in our DFT code (6 atoms): 44 s on 16 vCPUs (AMD EPYC 9R45).", "HSE06 Fermi sheets at 295 K, with their orbits in a magnetic field, in our DFT code (6 atoms): 193 s on 16 vCPUs (Intel Xeon).", "r²SCAN with spin–orbit coupling Fermi sheets at 295 K, with their orbits in a magnetic field, in our DFT code (6 atoms): 135 s on 16 vCPUs (AMD EPYC).", "r²SCAN phonons and their Hall coefficient, in our DFT code (6 atoms): 3,903 s on 32 vCPUs (AMD EPYC)."]}